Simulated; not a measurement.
{"formula": "Rb2Se2", "space_group": "P-62m", "property": "surface energy and band edges", "of": {"face": "(0 0 0 1)", "terminations": ["half a plane of Se, with Se at 0.66 Å beneath it as cut", "half a plane of Se, with 3 Rb at 1.21 Å beneath it as cut"]}, "method": {"name": "r²SCAN+rVV10 on a slab", "program": "dft"}, "notes": ["The cut leaves half of one plane on each side, and a face that ends in a whole plane can have very different values.", "The cut breaks 12.1 Rb–Se (3.41 to 3.54 Å) and 1.3 Se–Se (2.42 Å) bonds per nm², for the two new faces together.", "The slab's two sides differ, so its energy and stress are their means, and any pair of numbers is in the order of the terminations.", "The slab is bare and stoichiometric. A learned potential (PET-OMat) chose its cut.", "The remaining notes are on the crystal's structure and ground state.", "A real form can lie above another if it is made at high pressure or temperature. DFT can also misrank two forms, as r²SCAN puts rutile above anatase, and hcp Co above bcc.", "The gap in r²SCAN+rVV10 is typically 20 to 30% too narrow, by our tests."], "caution": "Some of these results are doubtful; see the notes after them.", "values": {"mean_surface_energy_J_per_m2": null, "ionisation_energy_eV": null, "electron_affinity_eV": null}, "structure": {"cell": {"a": 9.272, "c": 6.145}, "sites": [["Rb", "3f", 0.3134, 0, 0], ["Rb", "3g", 0.6479, 0, 0.5], ["Se", "2e", 0, 0, 0.3045], ["Se", "4h", "1/3", "2/3", 0.1969]], "relaxed_in": "r²SCAN+rVV10", "starting_structure": "a calculated one from the Materials Project", "slab": {"atoms": 72, "thickness_A": 18.4, "surface_cell": {"a": 9.27, "b": 16.06, "gamma": 90.0}}}, "ground_state": {"method": "r²SCAN+rVV10", "program": "dft", "energy_above_hull_meV_per_atom": 14, "magnetic_order": "none"}, "notes_on_the_results": {"notes": ["As cut, the slab has an electric field inside, from a polar cut or from charge that passes between its sides, and it wasn't relaxed. Another termination of this face needn't have one. Such a field tilts a slab's levels, and makes its energy depend on its thickness. So its figures are unreliable, and none is given as a value.", "The remaining notes are on the crystal's structure and ground state.", "The crystal lies 14 meV per atom above another structure of this formula, one built by analogy with a form of RbTe, in space group Pbam."], "on_the_method": {"known_error": "None applies, since it gives no value."}}, "run_times": {"this_property": ["The learned potential PET-OMat, first guess at the structure, which DFT may not use (12 atoms): 11 s on 4 vCPUs (AMD EPYC).", "The learned potential PET-OMat, screening and relaxations of candidate slabs, 3 runs (at most 128 atoms): from 49 s (1 face) to 4.3 min (11 faces) on 16 vCPUs, summing to 6.8 min.", "r²SCAN+rVV10 single point, 18 runs: from 14 s (12 atoms, 396 k-points) to 6.2 min (120 atoms, 20 k-points, cell with vacuum) on 16 vCPUs (AMD EPYC), summing to 24 min.", "r²SCAN+rVV10 single point, 6 runs: from 16 s (12 atoms, 36 k-points) to 25 s (36 atoms, 2 k-points, cell with vacuum) on 4 vCPUs (AMD EPYC), summing to 1.9 min.", "r²SCAN+rVV10 relaxation in a fixed cell, 6 runs (cell with vacuum): from 22 s (24 atoms, 6 k-points, 5 steps) to 6.9 min (72 atoms, 6 k-points, 16 steps) on 16 vCPUs, summing to 11 min.", "r²SCAN+rVV10 single point with band energies, 3 runs (bands at 14 k-points, cell with vacuum): from 68 s (36 atoms, 12 k-points) to 3.4 min (72 atoms, 8 k-points) on 16 vCPUs (AMD EPYC), summing to 6.0 min.", "r²SCAN+rVV10 single point with band energies, 2 runs (12 atoms, bands at 1 k-point): 13 s (45 k-points) and 16 s (36 k-points) on 4 vCPUs (AMD EPYC).", "HSE06 single point with band energies (12 atoms, 45 k-points, bands at 1 k-point): 24 s on 16 vCPUs (AMD EPYC).", "HSE06 single point, 2 runs (cell with vacuum): 32 s (24 atoms, 4 k-points) and 36 s (36 atoms, 2 k-points) on 16 vCPUs (AMD EPYC).", "Together these used 13 vCPU-hours.", "These runs were for 6 cuts of its faces together."]}}